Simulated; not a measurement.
{"formula": "Fe2AlB2", "space_group": "Cmmm", "property": "vacancy", "of": {"defect": "B vacancy", "charge": 0}, "method": {"name": "r²SCAN supercell, relaxed in a fixed cell", "program": "dft", "known_error": "In 25 pure metals the vacancy's energy was 0.3 eV from the measured one on average and up to 1.1 eV off; no alloy or metallic compound was checked, and of magnetic compounds only two oxides, whose O vacancies were 0.3 and 0.9 eV too high."}, "notes": ["It is in a ferromagnetic supercell of 100 atoms that repeats every 10.7 Å.", "In the compound the chemical potential of B is at most its element's, and wherever it is lower, the vacancy costs less by as much.", "The remaining notes are on the crystal's structure and ground state.", "r²SCAN puts the magnetic metals Cr, Fe and Co too low in energy beside many of their compounds, so one that has been made can seem unstable, most of all where that element is among its competing phases.", "r²SCAN can give a metal moments that are too large, or that the real one lacks, and can choose the wrong order."], "caution": "The crystal's structure or ground state is in some doubt; see the notes after the results.", "structure": {"cell": {"a": 2.89, "b": 10.939, "c": 2.864}, "sites": [["Fe", "4i", 0, 0.1472, 0], ["Al", "2c", 0.5, 0, 0.5], ["B", "4j", 0, 0.2943, 0.5]], "relaxed_in": "r²SCAN", "starting_structure": "a measured one from the Crystallography Open Database"}, "values": {"formation_energy_with_its_atom_put_in_its_element_eV": 0.97, "the_same_with_no_atom_moved_eV": 1.28, "element_as": "α-rhombohedral B (space group R-3m)", "change_of_net_moment_muB": -2.7}, "ground_state": {"method": "r²SCAN", "program": "dft", "energy_above_hull_meV_per_atom": 5, "magnetic_order": "ferromagnetic"}, "notes_on_the_results": {"notes": ["Relaxing moves the nearest atoms: 2 B by 0.14 Å inwards on average.", "A learned potential (PET-OMat) gave DFT its first guess, and found no other low minimum by pushing the atoms around this vacancy.", "The remaining notes are on the crystal's structure and ground state.", "The crystal lies 5 meV per atom above another structure of this formula, one from our own calculations in space group Pbam."]}, "run_times": {"this_property": ["The learned potential PET-OMat, relaxations of a supercell with a vacancy (99 atoms, 1 defect position): 38 s on 16 vCPUs (Intel Xeon).", "r²SCAN relaxation in a fixed cell, 2 runs (16 k-points, spin-polarised): 88 s (99 atoms, 4 steps) and 1.8 min (100 atoms, 5 steps) on 16 vCPUs (AMD EPYC).", "r²SCAN single point, 3 runs (spin-polarised): from 40 s (5 atoms, 3,840 k-points) to 7.2 min (99 atoms, 192 k-points) on 16 vCPUs (AMD EPYC), summing to 8.9 min.", "r²SCAN single point (5 atoms, 320 k-points, spin-polarised): 6 s on 4 vCPUs (AMD EPYC).", "Together these used 3.4 vCPU-hours.", "Its runs, timed or not, include those on the perfect crystal, but not any shared ones behind its element's energy."]}}